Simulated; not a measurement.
{"formula": "ScMo", "space_group": "Imma", "property": "electric field gradients and quadrupole couplings", "method": {"name": "r²SCAN", "program": "dft", "known_error": "In our tests on 74 crystals, 83 quadrupole couplings of various elements lay typically 10% from the measured ones, and within 25% four times in five, though small ones can be far off."}, "notes": ["The gradients are for atoms at rest. Vzz is the tensor's principal value of largest size. A coupling is the size of eQVzz/h, for the isotope's tabulated quadrupole moment Q (Stone, IAEA, INDC(NDS)-0833, 2021)."], "caution": "Some of these results are doubtful; see the notes after them.", "values": {"sites": {"Sc": {"Vzz_1e21_V_per_m2": -1.43, "asymmetry": 1.0, "isotope": "45Sc", "quadrupole_coupling_size_MHz": 7.63, "highest_NQR_line_MHz": 1.46}, "Mo": {"Vzz_1e21_V_per_m2": 1.71, "asymmetry": 0.57, "isotope": "95Mo", "quadrupole_coupling_size_MHz": 0.907, "highest_NQR_line_MHz": 0.258}}}, "structure": {"cell": {"a": 3.327, "b": 4.845, "c": 9.515}, "sites": [["Sc", "4e", 0, 0.25, 0.1108], ["Mo", "4e", 0, 0.25, 0.6559]], "relaxed_in": "r²SCAN", "starting_structure": "a calculated one from the Alexandria database"}, "ground_state": {"method": "r²SCAN", "program": "dft", "energy_above_hull_meV_per_atom": 67, "magnetic_order": "none"}, "notes_on_the_results": {"notes": ["At Mo, a coarser mesh of k-points may change the gradient by up to a quarter, or by 0.04 × 10²¹ V/m² where it is small.", "Where the asymmetry is near 1, Vzz's sign and axis say little.", "The remaining notes are on the crystal's structure and ground state.", "Another structure of this formula, one from Alexandria in space group P4/nmm, lies 48 meV per atom below the crystal."]}, "run_times": {"this_property": ["r²SCAN single point with electric field gradients, 2 runs (4 atoms): 9 s (5,184 k-points) and 17 s (12,960 k-points) on 16 vCPUs (AMD EPYC)."]}}